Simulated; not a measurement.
{"formula": "DyZn3P3", "space_group": "P6_3/mmc", "property": "effective masses", "method": {"name": "r²SCAN without spin–orbit coupling or phonons, as the bare bands' conductivity masses, averaged over each edge's carriers at 300 K", "program": "Our DFT code and BoltzTraP2 26.3.1"}, "notes": ["A carrier's mass is the harmonic mean over directions.", "The distance to the next band is the least at one k-point, among the states within 0.1 eV of the edge.", "Real 4f levels, which are left out, can lie within the gap, and then take the place of a band edge.", "Spin–orbit coupling splits a degenerate valence top, and can make the holes' density-of-states mass lighter.", "The remaining notes are on the crystal's structure and ground state.", "Dy is calculated as trivalent, with its 4f electrons held in the core, so their moment and levels are left out. Its PAW file is pslibrary's, regenerated with an added f projector that was set by agreement with VASP."], "caution": "Some of these results are doubtful; see the notes after them.", "structure": {"cell": {"a": 3.97, "c": 19.762}, "sites": [["Dy", "2a", 0, 0, 0], ["Zn", "2c", "1/3", "2/3", 0.25], ["Zn", "4f", "1/3", "2/3", 0.6288], ["P", "2d", "1/3", "2/3", 0.75], ["P", "4f", "1/3", "2/3", 0.0845]], "relaxed_in": "r²SCAN", "starting_structure": "a calculated one from the Materials Project"}, "values": {"electron_mass_mₑ": 0.5, "electron_masses_by_direction_mₑ": {"in the ab plane": 0.37, "along c": 1.8}, "electron_density_of_states_mass_mₑ": 1.8, "effective_density_of_conduction_states_at_300_K_per_cm3": 6.1e+19, "conduction_bottom_at": "M", "distance_to_the_next_conduction_band_eV": 0.0, "hole_mass_mₑ": 0.43, "hole_masses_by_direction_mₑ": {"in the ab plane": 0.36, "along c": 0.75}, "hole_density_of_states_mass_mₑ": 0.72, "effective_density_of_valence_states_at_300_K_per_cm3": 1.5e+19, "valence_top_at": "Γ", "distance_to_the_next_valence_band_eV": 0.0}, "ground_state": {"method": "r²SCAN", "program": "our DFT code", "energy_above_hull_meV_per_atom": 0, "magnetic_order_without_4f_moments": "none"}, "notes_on_the_results": {"notes": ["Two bands meet at the valence top, to within 5 meV.", "The gap of these bands, 0.41 eV, is well under HSE06's, 0.76, so their edges may be other states than the real ones, or have other shapes.", "The remaining notes are on the crystal's structure and ground state.", "In r²SCAN, a gap as narrow as this crystal's is often half the real one, or less."], "on_the_method": {"known_error": "These bands' gap is far from HSE06's, which our tests don't cover, and a light band's mass can then be off by a factor of two or more."}}, "run_times": {"this_property": ["Our DFT code, r²SCAN single point with band energies, 2 runs (14 atoms, 128 k-points): 15 s (bands at 29 k-points) and 34 s (bands at 32 k-points) on 4 vCPUs (Intel Xeon).", "Our DFT code, r²SCAN single point with band energies, 4 runs (14 atoms, 128 k-points): from 11 s (bands at 111 k-points) to 22 s (bands at 320 k-points) on 16 vCPUs (Intel Xeon), summing to 62 s.", "BoltzTraP2, band interpolation and Boltzmann transport (14 atoms, 7 bands, 278 irreducible k-points): 25 s on 4 vCPUs (AMD EPYC).", "Together these used 21 vCPU-minutes."]}}